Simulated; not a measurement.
{"formula": "Zr6SnBi", "space_group": "Pm-3", "property": "Mössbauer parameters", "of": {"nucleus": "119Sn"}, "method": {"name": "r²SCAN", "program": "dft", "known_error": "In our tests its isomer shifts missed 27 measured ones by 0.12 mm/s on average, and its splittings were typically a quarter off, and too large for tin(II)."}, "notes": ["The parameters are for atoms at rest. Velocities are for the γ ray of 23.87 keV.", "The hyperfine field rests on the calculated magnetic order, leaves out its orbital and dipolar parts, and isn't given as a value. At Sb in Pd₂MnSb it was 15% too large (Phys. Rev. C 13, OSTI 7362589).", "The isomer shift is against CaSnO₃ or SnO₂, from the density at the nucleus by a straight line that is fitted to the measured shifts of 27 sites. How well it ranks similar crystals hasn't been tested.", "The values leave out spin–orbit coupling."], "caution": "The crystal's structure or ground state is in some doubt; see the notes after the results.", "values": {"sites": {"Sn": {"isomer_shift_mm_per_s": 1.49, "quadrupole_splitting_mm_per_s": 0, "contact_hyperfine_field_T": null}}}, "structure": {"cell": {"a": 5.664}, "sites": [["Zr", "6f", 0.2469, 0, 0.5], ["Sn", "1a", 0, 0, 0], ["Bi", "1b", 0.5, 0.5, 0.5]], "relaxed_in": "r²SCAN", "starting_structure": "a calculated one from the Alexandria database"}, "ground_state": {"method": "r²SCAN", "program": "dft", "energy_above_hull_meV_per_atom": 41, "magnetic_order": "ferromagnetic", "kind_of_order_is_decided_in_this_method": false}, "notes_on_the_results": {"notes": ["At Sn the calculation gives a contact hyperfine field of zero.", "By Löwdin's projections, Sn's valence shell holds 1.31 s and 3.21 p electrons. These counts move charge from anions to cations, so they compare only between sites with like neighbours, and to about 0.03 electron. In a few test crystals an s electron was worth about +3.6 mm/s of shift, and a p electron −0.4.", "The remaining notes are on the crystal's structure and ground state.", "The magnetic order is undecided, since the lowest states are too close to rank with confidence. DFT often gives a metal weak moments that the real one lacks, so this one's may not be real."]}, "run_times": {"this_property": ["r²SCAN single point with electric field gradients, 2 runs (8 atoms, spin-polarised): 24 s (1,024 k-points) and 5.0 min (2,000 k-points) on 16 vCPUs.", "r²SCAN single point (8 atoms, 432 k-points, spin-polarised): 93 s on 4 vCPUs (Intel Xeon).", "Together these used 92 vCPU-minutes."]}}